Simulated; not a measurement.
{"material": "amorphous CaO on InAlAs₂", "family": "amorphous insulators on silicon, germanium and other cubic channels", "design": {"channel": "InAlAs2", "host": "Ca", "guest": null, "share": 0.3, "nitrogen": 0}, "what": "one periodic stack of amorphous CaO and InAlAs₂(001), with two interfaces", "formula": "Al24Ca77In24As40O89", "method": "A stack is periodic, with two abrupt interfaces on InAlAs₂(001), and has no native oxide, interlayer, hydrogen or fixed charge. Both of the channel's faces end in Al and In. The insulator has just enough extra anions to take the electrons of the faces' cut bonds. The channel is an unstrained, ordered cell of eight atoms, and not a random alloy. The insulator was melted and quenched between the faces by the learned potential PET-MAD, with every mass set to 25 u, under restraints that keep the channel whole, its back bonds free of anions, the anions apart and the film unpolarised. Then r²SCAN relaxed it for up to about eight steps at one k-point, with the channel's inner planes held, and lined up the two sides by the potentials at their atoms. The insulator's edges are medians over 6 cells of the glass alone, which PET-MAD quenched and r²SCAN relaxed. They are from PBE0 with 1/ε∞ of exact exchange, in one snapshot of PET-MAD's zero-point and 300 K vibrations. The channel's edges are HSE06's at r²SCAN's lattice, with the valence edge raised as spin–orbit coupling raises r²SCAN's. The code is our DFT code, but for the channel's lattice and spin–orbit shift and the glass's ε∞, which are VASP's.", "check_against_measurements": {"summary": "This method failed its check, against internal photoemission from one group on 12 channels and photoemission from seven groups on silicon. Between channels, a change in the insulator's conduction edge over the channel's valence edge was 0.68 eV off (root mean square), where 0.5 was allowed and predicting no change gives 0.70. A change of insulator was 0.69 eV off for electrons, against 0.64, and 0.87 for holes, against 0.92. Without silica, both were about twice as far off as predicting no change. Against internal photoemission, the conduction edges of insulators other than silica lay 0.5 eV too low on silicon, on average, and 0.5 eV too high on germanium. Barriers for holes were 0.7 eV too high on average, and Al₂O₃'s and HfO₂'s on silicon 0.9 to 2.3 eV too high. Nine of the alloy channels weren't compared, SiGe among them. The channel's gap, which the barrier for electrons subtracts, is unchecked, as are the density, the permittivity and the bonds.", "properties": {}}, "caveats": ["The potential feels no long-range field, and it sets where the ions near the interface end up, and so the interface's dipole. Melting eight pairs again in r²SCAN moved their mean barriers by up to 0.7 eV, and the standard errors leave that out.", "A stack has a gap if r²SCAN gives it over 0.3 eV at its one k-point. The others are averaged in, and the mean is unsound if they are the majority.", "By our own rule, a cell is partly crystallised if its cations' strongest Bragg peak is over half a perfect crystal's. Glassy ones have 0.15 to 0.4 of it, and some lie between.", "The hybrid's gaps of these glasses can miss those of real films by about 2 eV either way. Silica's is 9.9 eV against a measured 8.9 (Afanas'ev and Stesmans, 2000)."], "this_stack": {"electron_barrier_ev": 1.334, "hole_barrier_ev": 2.073, "r2scan_gap_at_one_k_point_ev": 1.766}, "mean_of_all_stacks": {"electron_barrier_ev": 1.301, "hole_barrier_ev": 2.106, "percent_with_a_gap": 100.0}, "partly_crystallised": false, "strongest_bragg_peak_of_the_cations": 0.441, "mean_atom_of_the_channel_faces": {"bonds_to_insulator_anions": 2.0, "bonds_to_insulator_cations": 0.062, "bonds_along_the_face": 0.0, "share_with_under_four_bonds": 0.0}, "largest_force_left_ev_angstrom": 0.186, "quench_ps": 13.8, "structure_from_learned_potential": {"lattice_angstrom": [[11.771, 0.0, 0.0], [0.0, 11.771, 0.0], [0.0, 0.0, 40.105]], "sites_fractional": [["Al", 0.0221, 0.0076, 0.3635], ["In", 0.232, 0.2062, 0.3705], ["Al", 0.9945, 0.4998, 0.3721], ["In", 0.3022, 0.77, 0.3785], ["Al", 0.4842, 0.9924, 0.363], ["In", 0.7932, 0.2932, 0.3618], ["Al", 0.517, 0.5117, 0.3739], ["In", 0.7254, 0.7179, 0.3667], ["As", 0.1229, 0.3741, 0.336], ["As", 0.3805, 0.1265, 0.3275], ["As", 0.1309, 0.8588, 0.3349], ["As", 0.3925, 0.6254, 0.3344], ["As", 0.6131, 0.3773, 0.3323], ["As", 0.8985, 0.1335, 0.3281], ["As", 0.6159, 0.8699, 0.3306], ["As", 0.8903, 0.6263, 0.3315], ["Al", 0.0098, 0.2586, 0.2934], ["In", 0.2459, 0.9944, 0.2936], ["Al", 0.0042, 0.7524, 0.2947], ["In", 0.2525, 0.5017, 0.296], ["Al", 0.5011, 0.2523, 0.2935], ["In", 0.7532, 0.0034, 0.2948], ["Al", 0.4992, 0.7478, 0.294], ["In", 0.7506, 0.502, 0.294], ["As", 0.1142, 0.125, 0.2568], ["As", 0.3858, 0.375, 0.2568], ["As", 0.1142, 0.625, 0.2568], ["As", 0.3858, 0.875, 0.2568], ["As", 0.6142, 0.125, 0.2568], ["As", 0.8858, 0.375, 0.2568], ["As", 0.6142, 0.625, 0.2568], ["As", 0.8858, 0.875, 0.2568], ["Al", 0.0, 0.0, 0.2201], ["In", 0.25, 0.25, 0.2201], ["Al", 0.0, 0.5, 0.2201], ["In", 0.25, 0.75, 0.2201], ["Al", 0.5, 0.0, 0.2201], ["In", 0.75, 0.25, 0.2201], ["Al", 0.5, 0.5, 0.2201], ["In", 0.75, 0.75, 0.2201], ["As", 0.1142, 0.375, 0.1834], ["As", 0.3858, 0.125, 0.1834], ["As", 0.1142, 0.875, 0.1834], ["As", 0.3858, 0.625, 0.1834], ["As", 0.6142, 0.375, 0.1834], ["As", 0.8858, 0.125, 0.1834], ["As", 0.6142, 0.875, 0.1834], ["As", 0.8858, 0.625, 0.1834], ["Al", 0.0, 0.25, 0.1468], ["In", 0.25, 0.0, 0.1468], ["Al", 0.0, 0.75, 0.1468], ["In", 0.25, 0.5, 0.1468], ["Al", 0.5, 0.25, 0.1468], ["In", 0.75, 0.0, 0.1468], ["Al", 0.5, 0.75, 0.1468], ["In", 0.75, 0.5, 0.1468], ["As", 0.1142, 0.125, 0.1101], ["As", 0.3858, 0.375, 0.1101], ["As", 0.1142, 0.625, 0.1101], ["As", 0.3858, 0.875, 0.1101], ["As", 0.6142, 0.125, 0.1101], ["As", 0.8858, 0.375, 0.1101], ["As", 0.6142, 0.625, 0.1101], ["As", 0.8858, 0.875, 0.1101], ["Al", 0.9959, 0.0055, 0.0728], ["In", 0.2465, 0.2515, 0.0718], ["Al", 0.9957, 0.504, 0.0728], ["In", 0.2501, 0.7511, 0.0717], ["Al", 0.4929, 0.0056, 0.0732], ["In", 0.751, 0.2507, 0.0743], ["Al", 0.4987, 0.5014, 0.0736], ["In", 0.7475, 0.754, 0.0716], ["As", 0.1085, 0.3802, 0.0355], ["As", 0.3807, 0.1275, 0.0329], ["As", 0.1108, 0.8834, 0.0363], ["As", 0.3988, 0.628, 0.0338], ["As", 0.6137, 0.3755, 0.0387], ["As", 0.8857, 0.1362, 0.0347], ["As", 0.6101, 0.889, 0.0367], ["As", 0.8843, 0.6283, 0.0333], ["Al", 0.978, 0.2757, 0.9949], ["In", 0.2691, 0.9742, 0.9967], ["Al", 0.0204, 0.7448, 0.9976], ["In", 0.2359, 0.524, 0.0022], ["Al", 0.5124, 0.2533, 0.9986], ["In", 0.7126, 0.0478, 0.0017], ["Al", 0.4962, 0.7808, 0.9959], ["In", 0.7559, 0.4824, 0.0002], ["Ca", 0.4302, 0.845, 0.4757], ["O", 0.6858, 0.3953, 0.6564], ["O", 0.7651, 0.2607, 0.4897], ["O", 0.6779, 0.4991, 0.9549], ["Ca", 0.4534, 0.981, 0.8676], ["O", 0.1015, 0.0995, 0.3891], ["O", 0.5392, 0.6861, 0.4848], ["O", 0.2457, 0.9814, 0.5599], ["Ca", 0.4305, 0.0518, 0.4327], ["Ca", 0.9736, 0.8196, 0.8975], ["O", 0.4551, 0.1989, 0.6452], ["O", 0.3116, 0.1841, 0.9163], ["Ca", 0.7287, 0.0643, 0.7965], ["Ca", 0.8874, 0.8649, 0.4753], ["Ca", 0.1578, 0.8761, 0.4923], ["Ca", 0.6553, 0.0916, 0.4819], ["Ca", 0.3367, 0.3397, 0.5424], ["O", 0.2485, 0.7148, 0.5905], ["O", 0.821, 0.1673, 0.6698], ["Ca", 0.632, 0.2134, 0.6719], ["O", 0.9022, 0.0024, 0.7884], ["Ca", 0.3506, 0.074, 0.6098], ["O", 0.2277, 0.463, 0.4577], ["Ca", 0.522, 0.7529, 0.9109], ["O", 0.4692, 0.929, 0.6085], ["O", 0.2121, 0.457, 0.9537], ["Ca", 0.6121, 0.8034, 0.6137], ["Ca", 0.4716, 0.1245, 0.8092], ["O", 0.5996, 0.1574, 0.9781], ["Ca", 0.1329, 0.6335, 0.4555], ["O", 0.185, 0.9566, 0.9518], ["O", 0.0419, 0.7954, 0.4526], ["Ca", 0.8616, 0.9204, 0.5544], ["Ca", 0.5427, 0.5249, 0.6509], ["O", 0.2716, 0.9771, 0.8566], ["O", 0.0067, 0.9744, 0.5112], ["Ca", 0.326, 0.2692, 0.8645], ["O", 0.6251, 0.2329, 0.7983], ["O", 0.0531, 0.2056, 0.964], ["O", 0.1822, 0.7293, 0.7977], ["O", 0.751, 0.0612, 0.5321], ["Ca", 0.3638, 0.3224, 0.4619], ["O", 0.5625, 0.0745, 0.39], ["O", 0.4962, 0.795, 0.857], ["Ca", 0.2678, 0.8345, 0.7548], ["Ca", 0.0943, 0.3549, 0.4926], ["O", 0.1303, 0.6566, 0.9845], ["Ca", 0.1101, 0.3283, 0.8281], ["O", 0.7349, 0.9376, 0.5979], ["O", 0.4363, 0.331, 0.9701], ["Ca", 0.3911, 0.5845, 0.7189], ["O", 0.9849, 0.4325, 0.9075], ["O", 0.2222, 0.452, 0.5728], ["Ca", 0.3902, 0.8318, 0.5645], ["O", 0.5799, 0.9774, 0.9077], ["Ca", 0.996, 0.0934, 0.7515], ["Ca", 0.356, 0.0753, 0.5212], ["Ca", 0.2987, 0.5703, 0.7976], ["O", 0.7133, 0.449, 0.5446], ["Ca", 0.0305, 0.511, 0.9534], ["Ca", 0.9114, 0.1256, 0.416], ["Ca", 0.501, 0.1517, 0.9252], ["Ca", 0.6308, 0.8067, 0.5204], ["O", 0.5835, 0.9678, 0.8146], ["Ca", 0.8019, 0.4115, 0.9228], ["O", 0.3381, 0.9024, 0.706], ["O", 0.2984, 0.6767, 0.4224], ["Ca", 0.9579, 0.0502, 0.8455], ["O", 0.7518, 0.2361, 0.4091], ["O", 0.6975, 0.218, 0.5945], ["Ca", 0.6032, 0.0424, 0.5701], ["O", 0.3699, 0.4826, 0.6707], ["Ca", 0.7923, 0.253, 0.5451], ["O", 0.9902, 0.2516, 0.5373], ["O", 0.4473, 0.4341, 0.4044], ["O", 0.246, 0.2348, 0.5012], ["Ca", 0.6805, 0.8857, 0.8595], ["Ca", 0.3822, 0.8446, 0.6542], ["O", 0.3629, 0.9836, 0.7805], ["Ca", 0.241, 0.7619, 0.9446], ["O", 0.5161, 0.2224, 0.7199], ["O", 0.3096, 0.2246, 0.8087], ["Ca", 0.2297, 0.5419, 0.8976], ["Ca", 0.3178, 0.5457, 0.6132], ["O", 0.0285, 0.5195, 0.5223], ["O", 0.9578, 0.796, 0.9619], ["O", 0.1441, 0.7143, 0.8984], ["O", 0.9896, 0.0024, 0.5901], ["O", 0.0065, 0.2339, 0.4551], ["O", 0.4914, 0.9409, 0.5257], ["O", 0.0694, 0.5823, 0.4001], ["O", 0.3829, 0.6313, 0.9241], ["Ca", 0.1851, 0.0021, 0.6934], ["O", 0.4967, 0.4742, 0.5978], ["Ca", 0.3797, 0.5871, 0.4748], ["Ca", 0.489, 0.5227, 0.9588], ["Ca", 0.1715, 0.1293, 0.4493], ["Ca", 0.1425, 0.886, 0.5998], ["Ca", 0.5202, 0.2854, 0.6013], ["Ca", 0.8365, 0.0829, 0.6181], ["O", 0.8005, 0.9835, 0.9628], ["O", 0.9169, 0.9527, 0.3885], ["O", 0.3059, 0.2106, 0.4173], ["O", 0.6181, 0.6022, 0.3896], ["O", 0.7815, 0.8047, 0.8999], ["O", 0.8954, 0.408, 0.3879], ["Ca", 0.706, 0.9544, 0.4134], ["Ca", 0.18, 0.0519, 0.9005], ["O", 0.4034, 0.6903, 0.7654], ["O", 0.1015, 0.1887, 0.8624], ["O", 0.5824, 0.7246, 0.9657], ["O", 0.8172, 0.0266, 0.4541], ["Ca", 0.9727, 0.7731, 0.4017], ["O", 0.0312, 0.8792, 0.8432], ["Ca", 0.1808, 0.6164, 0.5443], ["O", 0.7818, 0.7685, 0.4148], ["O", 0.5151, 0.7071, 0.656], ["Ca", 0.0864, 0.0894, 0.5502], ["O", 0.4958, 0.1812, 0.8661], ["Ca", 0.5301, 0.3376, 0.7613], ["Ca", 0.5614, 0.257, 0.4062], ["O", 0.557, 0.7264, 0.5656], ["O", 0.7834, 0.244, 0.9018], ["Ca", 0.5454, 0.5515, 0.5481], ["O", 0.8926, 0.3839, 0.9781], ["O", 0.2576, 0.1667, 0.7143], ["Ca", 0.8458, 0.3598, 0.444], ["Ca", 0.7356, 0.4148, 0.6004], ["Ca", 0.2406, 0.2798, 0.7587], ["O", 0.2584, 0.7112, 0.5008], ["Ca", 0.6665, 0.6479, 0.4438], ["Ca", 0.1991, 0.7995, 0.8503], ["Ca", 0.2574, 0.4956, 0.4031], ["O", 0.3755, 0.8437, 0.9813], ["O", 0.3874, 0.9185, 0.3879], ["Ca", 0.6753, 0.2252, 0.8553], ["O", 0.0788, 0.2222, 0.7823], ["Ca", 0.9872, 0.2393, 0.9075], ["O", 0.9745, 0.0269, 0.9069], ["O", 0.5226, 0.2175, 0.4599], ["Ca", 0.41, 0.0574, 0.7291], ["O", 0.4254, 0.1852, 0.5649], ["O", 0.9143, 0.3914, 0.6116], ["Ca", 0.2512, 0.2721, 0.9605], ["O", 0.7705, 0.0605, 0.8516], ["O", 0.249, 0.4523, 0.8466], ["O", 0.2914, 0.9903, 0.4705], ["Ca", 0.7723, 0.0484, 0.911], ["O", 0.3584, 0.437, 0.7541], ["Ca", 0.7634, 0.7986, 0.9543], ["Ca", 0.9073, 0.1316, 0.4942], ["Ca", 0.9953, 0.0014, 0.9626], ["Ca", 0.6292, 0.3841, 0.4912], ["Ca", 0.2106, 0.0624, 0.8094], ["Ca", 0.3689, 0.2931, 0.6851], ["Ca", 0.0347, 0.4004, 0.5697], ["Ca", 0.0145, 0.8413, 0.7891], ["O", 0.446, 0.4414, 0.5074], ["Ca", 0.8675, 0.3426, 0.6618], ["O", 0.5726, 0.9397, 0.4534], ["O", 0.7581, 0.5077, 0.4677], ["O", 0.8165, 0.7636, 0.518], ["O", 0.1062, 0.9432, 0.7472], ["Ca", 0.471, 0.8268, 0.8019], ["O", 0.23, 0.9637, 0.6414], ["Ca", 0.8414, 0.5701, 0.5153]]}, "structure_after_r2scan": {"lattice_angstrom": [[11.771, 0.0, 0.0], [0.0, 11.771, 0.0], [0.0, 0.0, 40.105]], "sites_fractional": [["Al", 0.0121, 0.0014, 0.3626], ["In", 0.2217, 0.1993, 0.3707], ["Al", 0.9857, 0.4946, 0.3714], ["In", 0.2918, 0.7626, 0.3784], ["Al", 0.4741, 0.9877, 0.3625], ["In", 0.7844, 0.289, 0.3619], ["Al", 0.5085, 0.5052, 0.3718], ["In", 0.7163, 0.7106, 0.3671], ["As", 0.1177, 0.3695, 0.3358], ["As", 0.3748, 0.1266, 0.3277], ["As", 0.1261, 0.8549, 0.3343], ["As", 0.387, 0.6247, 0.3335], ["As", 0.6092, 0.3738, 0.331], ["As", 0.8922, 0.1319, 0.3278], ["As", 0.6114, 0.8667, 0.331], ["As", 0.884, 0.6248, 0.3314], ["Al", 0.0061, 0.2554, 0.2934], ["In", 0.2431, 0.9914, 0.2939], ["Al", 0.0007, 0.7499, 0.2948], ["In", 0.2492, 0.4983, 0.2963], ["Al", 0.4976, 0.2491, 0.2933], ["In", 0.7494, 0.9996, 0.2952], ["Al", 0.4968, 0.746, 0.294], ["In", 0.7477, 0.4991, 0.2939], ["As", 0.1142, 0.125, 0.2568], ["As", 0.3858, 0.375, 0.2568], ["As", 0.1142, 0.625, 0.2568], ["As", 0.3858, 0.875, 0.2568], ["As", 0.6142, 0.125, 0.2568], ["As", 0.8858, 0.375, 0.2568], ["As", 0.6142, 0.625, 0.2568], ["As", 0.8858, 0.875, 0.2568], ["Al", 0.0, 0.0, 0.2201], ["In", 0.25, 0.25, 0.2201], ["Al", 0.0, 0.5, 0.2201], ["In", 0.25, 0.75, 0.2201], ["Al", 0.5, 0.0, 0.2201], ["In", 0.75, 0.25, 0.2201], ["Al", 0.5, 0.5, 0.2201], ["In", 0.75, 0.75, 0.2201], ["As", 0.1142, 0.375, 0.1834], ["As", 0.3858, 0.125, 0.1834], ["As", 0.1142, 0.875, 0.1834], ["As", 0.3858, 0.625, 0.1834], ["As", 0.6142, 0.375, 0.1834], ["As", 0.8858, 0.125, 0.1834], ["As", 0.6142, 0.875, 0.1834], ["As", 0.8858, 0.625, 0.1834], ["Al", 0.0, 0.25, 0.1468], ["In", 0.25, 0.0, 0.1468], ["Al", 0.0, 0.75, 0.1468], ["In", 0.25, 0.5, 0.1468], ["Al", 0.5, 0.25, 0.1468], ["In", 0.75, 0.0, 0.1468], ["Al", 0.5, 0.75, 0.1468], ["In", 0.75, 0.5, 0.1468], ["As", 0.1142, 0.125, 0.1101], ["As", 0.3858, 0.375, 0.1101], ["As", 0.1142, 0.625, 0.1101], ["As", 0.3858, 0.875, 0.1101], ["As", 0.6142, 0.125, 0.1101], ["As", 0.8858, 0.375, 0.1101], ["As", 0.6142, 0.625, 0.1101], ["As", 0.8858, 0.875, 0.1101], ["Al", 0.9978, 0.0023, 0.0723], ["In", 0.2495, 0.2484, 0.072], ["Al", 0.0009, 0.4999, 0.0728], ["In", 0.2517, 0.7473, 0.0716], ["Al", 0.4931, 0.0063, 0.0734], ["In", 0.7534, 0.2482, 0.0738], ["Al", 0.501, 0.4998, 0.0731], ["In", 0.7497, 0.7517, 0.0727], ["As", 0.112, 0.3736, 0.0347], ["As", 0.3825, 0.1275, 0.032], ["As", 0.1096, 0.875, 0.0353], ["As", 0.3938, 0.6201, 0.0334], ["As", 0.6206, 0.3782, 0.0375], ["As", 0.89, 0.1323, 0.0345], ["As", 0.6108, 0.8855, 0.0391], ["As", 0.8907, 0.6262, 0.0346], ["Al", 0.9901, 0.2668, 0.994], ["In", 0.2683, 0.9703, 0.997], ["Al", 0.027, 0.727, 0.9967], ["In", 0.2366, 0.5095, 0.9983], ["Al", 0.5199, 0.2536, 0.9985], ["In", 0.7157, 0.0378, 0.0031], ["Al", 0.4941, 0.7783, 0.9997], ["In", 0.7784, 0.4736, 0.0005], ["Ca", 0.4102, 0.8343, 0.4766], ["O", 0.6476, 0.3719, 0.6542], ["O", 0.7495, 0.248, 0.4891], ["O", 0.7116, 0.5248, 0.955], ["Ca", 0.4278, 0.9806, 0.8805], ["O", 0.0906, 0.0925, 0.3886], ["O", 0.5184, 0.6736, 0.4858], ["O", 0.2197, 0.9674, 0.5642], ["Ca", 0.4137, 0.0417, 0.4326], ["Ca", 0.953, 0.8111, 0.9017], ["O", 0.4183, 0.1803, 0.6487], ["O", 0.3295, 0.1695, 0.913], ["Ca", 0.7614, 0.0531, 0.7928], ["Ca", 0.8648, 0.8492, 0.4751], ["Ca", 0.1354, 0.8625, 0.4923], ["Ca", 0.64, 0.081, 0.4806], ["Ca", 0.3185, 0.3252, 0.5449], ["O", 0.2151, 0.6959, 0.5901], ["O", 0.781, 0.1476, 0.6684], ["Ca", 0.5959, 0.1927, 0.6756], ["O", 0.94, 0.0134, 0.7937], ["Ca", 0.3227, 0.0545, 0.612], ["O", 0.2129, 0.4525, 0.4571], ["Ca", 0.5533, 0.7818, 0.9142], ["O", 0.4437, 0.9111, 0.6106], ["O", 0.2203, 0.4512, 0.9477], ["Ca", 0.5858, 0.7858, 0.6146], ["Ca", 0.5124, 0.0675, 0.8116], ["O", 0.6101, 0.1555, 0.9805], ["Ca", 0.1193, 0.6243, 0.4536], ["O", 0.1842, 0.94, 0.952], ["O", 0.0232, 0.7843, 0.4528], ["Ca", 0.8364, 0.9022, 0.5539], ["Ca", 0.5121, 0.5082, 0.6494], ["O", 0.2446, 0.9639, 0.86], ["O", 0.9834, 0.9565, 0.5125], ["Ca", 0.3346, 0.2434, 0.8592], ["O", 0.6429, 0.204, 0.7989], ["O", 0.0644, 0.1895, 0.9639], ["O", 0.176, 0.7169, 0.801], ["O", 0.728, 0.0446, 0.531], ["Ca", 0.3455, 0.309, 0.4637], ["O", 0.5502, 0.0662, 0.3909], ["O", 0.5167, 0.8254, 0.8579], ["Ca", 0.2762, 0.8169, 0.7588], ["Ca", 0.0765, 0.3392, 0.4939], ["O", 0.1368, 0.6436, 0.9816], ["Ca", 0.0799, 0.3447, 0.848], ["O", 0.705, 0.9155, 0.5956], ["O", 0.452, 0.3293, 0.9672], ["Ca", 0.3999, 0.566, 0.7214], ["O", 0.9672, 0.406, 0.8983], ["O", 0.1931, 0.4357, 0.5725], ["Ca", 0.3617, 0.8142, 0.5668], ["O", 0.5603, 0.9776, 0.9187], ["Ca", 0.0398, 0.1133, 0.7595], ["Ca", 0.3279, 0.0592, 0.5235], ["Ca", 0.2977, 0.5604, 0.7996], ["O", 0.689, 0.434, 0.5442], ["Ca", 0.0517, 0.5354, 0.9336], ["Ca", 0.8954, 0.1146, 0.4154], ["Ca", 0.5284, 0.1646, 0.9267], ["Ca", 0.6053, 0.7899, 0.5231], ["O", 0.6438, 0.9146, 0.7988], ["Ca", 0.7964, 0.3937, 0.9248], ["O", 0.3342, 0.9067, 0.7109], ["O", 0.2868, 0.6693, 0.4223], ["Ca", 0.9667, 0.035, 0.8506], ["O", 0.7392, 0.2304, 0.4085], ["O", 0.6691, 0.198, 0.5928], ["Ca", 0.5756, 0.0279, 0.5691], ["O", 0.3484, 0.466, 0.6743], ["Ca", 0.769, 0.2342, 0.5445], ["O", 0.9679, 0.2315, 0.5385], ["O", 0.4356, 0.4245, 0.4008], ["O", 0.2296, 0.2226, 0.502], ["Ca", 0.7041, 0.8655, 0.8508], ["Ca", 0.3729, 0.8392, 0.6601], ["O", 0.3795, 0.9464, 0.7877], ["Ca", 0.2538, 0.7518, 0.9457], ["O", 0.4883, 0.2118, 0.7226], ["O", 0.3657, 0.186, 0.797], ["Ca", 0.287, 0.5319, 0.8981], ["Ca", 0.284, 0.5294, 0.6128], ["O", 0.0013, 0.4996, 0.5226], ["O", 0.9613, 0.77, 0.9601], ["O", 0.1478, 0.6701, 0.9017], ["O", 0.9608, 0.9785, 0.5923], ["O", 0.9907, 0.2201, 0.4555], ["O", 0.4619, 0.9217, 0.5274], ["O", 0.061, 0.5783, 0.3989], ["O", 0.4115, 0.6398, 0.9239], ["Ca", 0.1758, 0.9917, 0.6982], ["O", 0.4591, 0.4519, 0.5968], ["Ca", 0.3598, 0.5749, 0.4765], ["Ca", 0.5192, 0.5395, 0.9607], ["Ca", 0.1556, 0.1179, 0.4485], ["Ca", 0.117, 0.8666, 0.6038], ["Ca", 0.4932, 0.265, 0.6053], ["Ca", 0.8024, 0.0601, 0.6183], ["O", 0.8011, 0.9544, 0.9665], ["O", 0.9069, 0.9434, 0.3869], ["O", 0.2933, 0.1997, 0.4177], ["O", 0.6072, 0.5955, 0.3889], ["O", 0.7581, 0.8049, 0.9045], ["O", 0.8874, 0.4028, 0.3878], ["Ca", 0.6869, 0.9417, 0.4137], ["Ca", 0.1738, 0.0524, 0.9055], ["O", 0.4047, 0.6742, 0.7677], ["O", 0.089, 0.1842, 0.8731], ["O", 0.5837, 0.722, 0.9706], ["O", 0.8015, 0.014, 0.4532], ["Ca", 0.9586, 0.7659, 0.4016], ["O", 0.9975, 0.8432, 0.8478], ["Ca", 0.1511, 0.6006, 0.5437], ["O", 0.7682, 0.7596, 0.4156], ["O", 0.4951, 0.6907, 0.6593], ["Ca", 0.0578, 0.0682, 0.5534], ["O", 0.5028, 0.1503, 0.863], ["Ca", 0.5071, 0.2993, 0.7703], ["Ca", 0.5469, 0.25, 0.4057], ["O", 0.5273, 0.7066, 0.5676], ["O", 0.7424, 0.2225, 0.9086], ["Ca", 0.5201, 0.5332, 0.5485], ["O", 0.8963, 0.3635, 0.9752], ["O", 0.2151, 0.167, 0.7239], ["Ca", 0.8309, 0.3505, 0.4442], ["Ca", 0.7062, 0.3937, 0.5991], ["Ca", 0.2409, 0.2893, 0.7682], ["O", 0.2341, 0.6968, 0.501], ["Ca", 0.6467, 0.639, 0.4442], ["Ca", 0.1739, 0.781, 0.854], ["Ca", 0.249, 0.4879, 0.4027], ["O", 0.3749, 0.8397, 0.9834], ["O", 0.3757, 0.9125, 0.3864], ["Ca", 0.6815, 0.2054, 0.8556], ["O", 0.1005, 0.2312, 0.7988], ["Ca", 0.9642, 0.215, 0.9139], ["O", 0.9647, 0.0084, 0.9105], ["O", 0.5085, 0.2101, 0.4594], ["Ca", 0.3848, 0.0599, 0.7399], ["O", 0.4008, 0.166, 0.5673], ["O", 0.8833, 0.3749, 0.612], ["Ca", 0.2667, 0.2682, 0.9559], ["O", 0.7733, 0.0432, 0.8522], ["O", 0.2643, 0.4273, 0.849], ["O", 0.2714, 0.9784, 0.4709], ["Ca", 0.7532, 0.0128, 0.9149], ["O", 0.3594, 0.4334, 0.7595], ["Ca", 0.7675, 0.7636, 0.9612], ["Ca", 0.891, 0.1167, 0.494], ["Ca", 0.9938, 0.982, 0.9658], ["Ca", 0.6097, 0.3698, 0.4906], ["Ca", 0.2314, 0.0425, 0.8092], ["Ca", 0.34, 0.2798, 0.6894], ["Ca", 0.0064, 0.3829, 0.5704], ["Ca", 0.0165, 0.8393, 0.7913], ["O", 0.4247, 0.426, 0.5079], ["Ca", 0.8302, 0.32, 0.6611], ["O", 0.553, 0.9284, 0.4537], ["O", 0.735, 0.495, 0.4671], ["O", 0.7906, 0.7477, 0.5176], ["O", 0.1279, 0.944, 0.7557], ["Ca", 0.4958, 0.8023, 0.8016], ["O", 0.2082, 0.9412, 0.6461], ["Ca", 0.8166, 0.5548, 0.5153]]}, "definitions": "The barrier for holes is the channel's valence edge less the insulator's, and that for electrons is the insulator's conduction edge less the channel's. By our own rule, the glass's valence edge passes over one filled level for every 20 anions, which in oxides usually puts it 0.2 to 0.7 eV under the highest, and with nitrogen can put it further. Its conduction edge passes over up to as many empty levels that are spread over fewer than ten atoms.", "run_times": ["r²SCAN and HSE06 on the channel's crystal in our DFT code (8 atoms): 322 s on 16 vCPUs (Intel Xeon).", "melt, quench and vibrations of the glass with PET-MAD, 6 runs (112 atoms): 1,870 to 2,284 s each on 4 vCPUs (AMD EPYC).", "r²SCAN relaxation of the glass in our DFT code, 6 runs (112 atoms): 133 to 741 s each on 16 vCPUs (AMD EPYC).", "levels of the glass in our DFT code, once with HSE06 and twice with dielectric-dependent PBE0, 6 runs (112 atoms): 326 to 710 s each on 16 vCPUs (AMD EPYC, Intel Xeon).", "melt and quench of the insulator on the channel with PET-MAD, 10 runs (254 atoms): 543 to 1,262 s each on 16 vCPUs (AMD EPYC, Intel Xeon).", "r²SCAN relaxation of the stack in our DFT code, 10 runs (254 atoms): 312 to 1,123 s each on 16 vCPUs (AMD EPYC, Intel Xeon)."]}